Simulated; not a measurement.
{"formula": "CuAu7Al2", "space_group": "I4/mmm", "property": "Bader charges", "method": {"name": "r²SCAN, with Bader's analysis of the density", "program": "our DFT code", "known_error": "In our tests on over 100 crystals, our DFT code's and VASP's mean charges of an element differed by 0.01 e in the median, and by about 0.3 e at most, in perchlorates, where our DFT code's match a calculation with all the electrons."}, "notes": ["Sites are numbered by element in the order of the structure's list, and are given only where an element's atoms differ by 0.05 e or more.", "A Bader charge is not an oxidation state: in a salt it's usually smaller, and in an alloy it also counts how the atoms share the space.", "Our own script averages the atoms' charges, and gives any maximum of the density on a bond between two like atoms of a non-metal or metalloid to those atoms.", "Electrons between the atoms, as in an electride, count as an atom's unless the density has a maximum there.", "The values leave out spin–orbit coupling."], "values": {"mean_charges_e": {"Cu": 0.42, "Au": -0.66, "Al": 2.08}, "charges_of_unlike_sites_e": {"Au1": -0.16, "Au2": -1.0, "Au3": -0.61}, "mean_basin_volumes_Å3": {"Cu": 11.9, "Au": 21.7, "Al": 5.5}}, "structure": {"cell": {"a": 4.2, "c": 19.859}, "sites": [["Cu", "2a", 0, 0, 0], ["Au", "2b", 0, 0, 0.5], ["Au", "4d", 0, 0.5, 0.25], ["Au", "8g", 0, 0.5, 0.0958], ["Al", "4e", 0, 0, 0.3278]], "relaxed_in": "r²SCAN", "starting_structure": "a calculated one from the Alexandria database"}, "ground_state": {"method": "r²SCAN", "program": "our DFT code", "energy_above_hull_meV_per_atom": 36, "magnetic_order": "none"}, "run_times": {"this_property": ["Our DFT code, r²SCAN single point with Bader charges (10 atoms, 576 k-points): 35 s on 4 vCPUs (AMD EPYC)."]}}